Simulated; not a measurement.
{"formula": "UGeTe4", "space_group": "Cmc2_1", "property": "band gap", "method": {"name": "HSE06, without phonons or spin–orbit coupling", "program": "dft", "known_error": "We have no test on such magnets, and in our tests on four magnetic dioxides of actinides HSE06 missed the measured gap by 0.3 eV on average."}, "notes": ["Whether the gap is direct is judged in the zone of the magnetic cell, which is twice as large as the crystal's primitive cell and folds its bands.", "Spin–orbit coupling, which is left out, splits the 5f bands of uranium, and may change this gap markedly.", "The remaining notes are on the crystal's structure and ground state.", "A partly filled 5f shell has several states in r²SCAN, and a calculation can end in one that is up to 0.1 eV per atom above the lowest, with another gap and another ranking of the magnetic orders.", "The ground state's moments on uranium are the spins alone, without the orbital moments that spin–orbit coupling brings. The real moments on uranium, and their order, may be quite different, or they may vanish.", "r²SCAN+rVV10 can choose the wrong magnetic order, or give one to a crystal that really has none."], "caution": "The crystal's structure or ground state is in some doubt; see the notes after the results.", "values": {"band_gap_eV": 1.28, "gap_type": "direct", "least_direct_gap_eV": 1.28, "band_gap_with_spin_orbit_eV": null}, "structure": {"cell": {"a": 4.145, "b": 16.379, "c": 11.432}, "sites": [["U", "4a", 0, 0.1556, 0], ["Ge", "4a", 0, 0.2749, 0.2147], ["Te", "4a", 0, 0.1168, 0.733], ["Te", "4a", 0, 0.2112, 0.4317], ["Te", "4a", 0, 0.4029, 0.6894], ["Te", "4a", 0, 0.486, 0.4799]], "relaxed_in": "r²SCAN+rVV10", "starting_structure": "a calculated one from the Alexandria database"}, "ground_state": {"method": "r²SCAN+rVV10", "program": "dft", "energy_above_hull_meV_per_atom": 31, "band_gap_eV": 0.52, "band_gap_with_spin_orbit_eV": 0.35, "magnetic_order": "antiferromagnetic", "kind_of_order_is_decided_in_this_method": false}, "notes_on_the_results": {"notes": ["HSE06 with spin–orbit coupling isn't set up here for magnets. The change that the coupling makes in r²SCAN+rVV10 would leave a gap of 1.11 eV, but what it does to this partly filled shell there needn't hold in HSE06.", "The remaining notes are on the crystal's structure and ground state.", "The ground state's band edges weren't searched for again with spin–orbit coupling, so its gap with that may be too wide.", "A run with spin–orbit coupling can settle in several states, so it was started both afresh and from the saved density of a run without the coupling. The start from the density gives the values with the coupling, since it ended 73 meV per uranium atom below the fresh start, which had no gap, or one under 0.05 eV. These starts can't rule out a still lower state. Each run that read the density was on the DFT code, and its time includes a repeat of the run that saved it."]}, "run_times": {"this_property": ["HSE06 single point with band energies, 2 runs (24 atoms, 12 k-points, bands at 7 k-points, spin-polarised): 60 to 79 min each on 32 vCPUs (Intel Xeon).", "PBEsol+U single point, with its SCF unconverged (24 atoms, 4 k-points, spin-polarised): 2.2 min on 4 vCPUs (Intel Xeon 6975P-C).", "PBEsol+U single point, 2 runs (24 atoms, 4 k-points, spin-polarised): 51 s to 11 min each on 4 vCPUs (Intel Xeon).", "PBEsol+U search for the lowest filling of the orbitals (24 atoms, 4 k-points, spin-polarised, light settings): 2.6 min on 4 vCPUs (AMD EPYC 9R45).", "Together these used 75 vCPU-hours."]}}